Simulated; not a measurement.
{"formula": "Nb3Ga2", "space_group": "P4/mbm", "property": "orbital make-up of the electronic states", "method": {"name": "r²SCAN, with Löwdin's projections of the states", "program": "our DFT code", "known_error": "In our tests on 61 crystals, our DFT code and VASP agreed within 0.05 eV on a centre and 1 point on a share nine times in ten, but another choice of orbitals often changes a share by 10 to 60% of itself, and typically moves a centre by 0.1 eV, or by 0.3 for an early metal's d and 0.7 for a metal's p."}, "notes": ["Our DFT code projects the states on free atoms' orbitals, made orthogonal by Löwdin's method, and our own script averages over energy, so counts and shares are approximate.", "A shell's centre is the mean energy of the middle 80% of its filled states, over all its element's atoms, and its marks are the means around their 10% and 90% points. Its count includes its share of the bonds, so a formally empty shell has one too.", "Energies are from the Fermi level, and states are counted down to −17 eV. A shell may have gaps between its marks, so its centre is a mean and needn't be a level. Weight in a distant band can pull a mark far out, and the centre too.", "Densities of states are of both spins, and are converged to about 5%, except beside narrow peaks and in dips. Those at the Fermi level are averaged over about 0.1 eV, so beside a steep edge they take in its tail.", "The rest of the states lies in shells that aren't named, such as most elements' outer s, or in no orbital, as between the atoms. Most metals' empty p shells aren't projected on, so their neighbours' counts and shares take in part of that weight."], "values": {"filled_shells": {"Nb 4d": {"electrons_per_atom": 4.2, "centre_eV": -1.87, "lower_mark_eV": -4.9, "upper_mark_eV": -0.6}, "Ga 4s": {"electrons_per_atom": 1.0, "centre_eV": -7.12, "lower_mark_eV": -9.0, "upper_mark_eV": -3.9}, "Ga 4p": {"electrons_per_atom": 2.3, "centre_eV": -2.81, "lower_mark_eV": -6.2, "upper_mark_eV": -1.2}}, "states_at_the_fermi_level_per_eV_per_atom": 0.37, "mean_states_per_eV_per_atom_in_ranges_from_the_fermi_level": {"−1.5 to 0 eV": 0.91, "−0.3 to 0 eV": 0.43, "0 to 0.3 eV": 0.32, "0 to 1.5 eV": 0.46}, "shares_at_the_fermi_level_percent": {"Nb 4d": 85, "Ga 4p": 9, "the rest": 6}, "states_at_the_fermi_level_per_eV_per_atom_of_its_element": {"Nb 4d": 0.52, "Ga 4s": 0.004, "Ga 4p": 0.08}}, "structure": {"cell": {"a": 6.908, "c": 3.507}, "sites": [["Nb", "2a", 0, 0, 0], ["Nb", "4h", 0.1755, 0.6755, 0.5], ["Ga", "4g", 0.3746, 0.8746, 0]], "relaxed_in": "r²SCAN", "starting_structure": "a measured one from the Crystallography Open Database"}, "ground_state": {"method": "r²SCAN", "program": "our DFT code", "energy_above_hull_meV_per_atom": 0, "magnetic_order": "none"}, "notes_on_the_results": {"notes": ["Within 1.5 eV of the Fermi level the density of states, per eV and atom and averaged over about 0.1 eV, is highest (1.76) at −1.25 eV. It stays above half of that from −2.28 to −1.02 eV. Within 1.5 eV of the Fermi level it is lowest (0.29) at +0.25 eV."]}, "run_times": {"this_property": ["Our DFT code, r²SCAN single point with density of states (10 atoms, 250 k-points, 1,900-point k-mesh for the density of states): 9 s on 16 vCPUs (AMD EPYC)."]}}